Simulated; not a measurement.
{"formula": "Sc3P2", "space_group": "Pnma", "property": "vacancy", "of": {"defect": "Sc vacancy", "site": ["Sc", "4c", 0.3645, 0.25, 0.9316], "charge": 0}, "method": {"name": "r²SCAN supercell, relaxed in a fixed cell", "program": "dft", "known_error": "In 25 pure metals the vacancy's energy was 0.3 eV from the measured one on average and up to 1.1 eV off; no alloy or metallic compound was checked, and of magnetic compounds only two oxides, whose O vacancies were 0.3 and 0.9 eV too high."}, "notes": ["It is in a supercell of 80 atoms that repeats every 10.3 Å.", "In the compound the chemical potential of Sc is at most its element's, and wherever it is lower, the vacancy costs less by as much.", "An element's sites are numbered in the order in which the structure lists them."], "caution": "Some of these results are doubtful; see the notes after them.", "values": {"formation_energy_with_its_atom_put_in_its_element_eV": 2.09, "the_same_with_no_atom_moved_eV": 2.54, "element_as": "hcp Sc (space group P6_3/mmc, ferromagnetic in r²SCAN, unlike the real metal; the moments lower that metal by about 40 meV per Sc atom)", "change_of_net_moment_muB": null}, "structure": {"cell": {"a": 6.948, "b": 3.773, "c": 14.422}, "sites": [["Sc", "4c", 0.0082, 0.25, 0.1033], ["Sc", "4c", 0.1625, 0.25, 0.723], ["Sc", "4c", 0.3645, 0.25, 0.9316], ["P", "4c", 0.1273, 0.25, 0.2941], ["P", "4c", 0.2557, 0.25, 0.5421]], "relaxed_in": "r²SCAN", "starting_structure": "a calculated one from the Materials Project"}, "ground_state": {"method": "r²SCAN", "program": "dft", "energy_above_hull_meV_per_atom": 0, "magnetic_order": "none"}, "notes_on_the_results": {"notes": ["Of the sites that DFT relaxed, the cheapest is Sc3.", "Relaxing moves the nearest atoms: 5 P by 0.02 to 0.22 Å outwards; 1 Sc by 0.29 Å inwards.", "A learned potential (PET-OMat) gave DFT its first guesses, and found no other low minimum by pushing the atoms around this vacancy. Also relaxed: Sc2, 0.26 eV higher (its largest move is Sc's 0.34 Å); Sc1, 0.67 eV higher (its largest move is P's 0.15 Å). That comparison is only on the relaxation's coarser k-points.", "It came out with a moment of 0.7 μB, which isn't settled, since r²SCAN gives false moments to some non-magnetic metals."]}, "run_times": {"this_property": ["The learned potential PET-OMat, relaxations of a supercell with a vacancy (79 atoms, 3 defect positions): 73 s on 16 vCPUs (AMD EPYC).", "r²SCAN relaxation in a fixed cell, 9 runs (16 k-points): from 52 s (80 atoms, 4 steps) to 4.0 min (79 atoms, spin-polarised, 5 steps) on 16 vCPUs (AMD EPYC), summing to 20 min.", "r²SCAN single point, 15 runs: from 22 s (20 atoms, 432 k-points) to 16 min (79 atoms, 108 k-points, spin-polarised) on 16 vCPUs (AMD EPYC), summing to 70 min.", "r²SCAN single point (20 atoms, 64 k-points): 18 s on 4 vCPUs (AMD EPYC).", "Together these used 24 vCPU-hours.", "Its runs, timed or not, include those on the perfect crystal, but not any shared ones behind its element's energy."]}}